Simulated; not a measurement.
{"formula": "CdPuO2(TeO3)2", "space_group": "C2/m", "property": "magnetic ordering temperature, exchange couplings and magnons", "method": {"name": "r²SCAN+rVV10 fit to collinear orders' energies, with a classical Monte Carlo", "program": "The DFT code and UppASD 6.0.2", "known_error": "Our tests had too few crystals with such spins to give its error."}, "notes": ["These values belong to the calculated collinear order, which may well not be the real one, and another order would have others.", "The couplings are from the energies of collinear orders, with the relaxed crystal held. 10 runs were made, in cells of up to 24 atoms. The k-meshes have 24 to 36 points.", "The Curie–Weiss temperature is much rougher than an ordering temperature, and can have the wrong sign where couplings compete.", "With the same couplings, quantum spins S would have mean-field and Curie–Weiss temperatures (S + 1)/S times as large as these classical ones.", "The remaining notes are on the crystal's structure and ground state.", "A partly filled 5f shell has several states in r²SCAN, and a calculation can end in one that is up to 0.1 eV per atom above the lowest, with another gap and another ranking of the magnetic orders.", "r²SCAN puts the filled 5f levels of plutonium too high and the empty ones too low, so the real gap may be much wider than r²SCAN's, as it was by 1.5 to 2 eV in our tests of three dioxides.", "With spin–orbit coupling a gap in r²SCAN+rVV10 is usually too narrow, so it needn't be nearer the real one than the gap without.", "r²SCAN+rVV10 can choose the wrong magnetic order, or give one to a crystal that really has none."], "caution": "The crystal's structure or ground state is in some doubt; see the notes after the results.", "values": {"curie_temperature_K": null}, "structure": {"cell": {"a": 12.99, "b": 5.981, "c": 5.032, "beta": 110.18}, "sites": [["Cd", "2a", 0, 0, 0], ["Pu", "2d", 0, 0.5, 0.5], ["Te", "4i", 0.1992, 0, 0.7309], ["O", "4i", 0.1627, 0, 0.3423], ["O", "4i", 0.4157, 0, 0.7084], ["O", "8j", 0.1016, 0.223, 0.7755]], "relaxed_in": "r²SCAN+rVV10", "starting_structure": "a calculated one from the Alexandria database"}, "ground_state": {"method": "r²SCAN+rVV10", "program": "dft", "energy_above_hull_meV_per_atom": 97, "magnetic_order": "ferromagnetic", "kind_of_order_is_decided_in_this_method": false}, "notes_on_the_results": {"notes": ["Because of the f moments of Pu, none of the figures below is given as a value.", "They are fitted to E = −Σ J e·e over pairs of unit vectors, so a positive J favours parallel spins. There are 5 couplings, out to 7.8 Å, which take in those of longer bonds. They have as many terms as there are energies, so nothing tests the fit. The spins are Pu 2.0 μB, by the orders' net moments. Spin–orbit coupling is left out, and the functional describes the f moments of Pu badly, so what follows may be far from the truth.", "The chief couplings in meV, each with the first atom's number of such neighbours: Pu–Pu +0.06 (2 at 5.03 Å), +0.18 (2 at 5.98 Å), 0.00 (4 at 7.15 Å), +0.01 (4 at 7.34 Å), 0.00 (4 at 7.82 Å).", "All of one atom's couplings add up to: Pu +0.49 meV.", "In the model this order is stable against every small turn, so no spiral, canting or other order lies lower.", "In a classical Monte Carlo (UppASD) it orders at 0.95 K, against 1.9 K in mean field. The Curie–Weiss temperature is +1.9 K for these classical spins.", "Magnons, by UppASD's linear spin-wave theory without anisotropy: their band is 0.97 meV wide, and the stiffness D of ħω = Dq² is 1.2 meV Å², the geometric mean of three principal values that run from 0.18 to 6.4. That is an exchange stiffness A of 0.01 pJ/m.", "The remaining notes are on the crystal's structure and ground state.", "The ground state's moments on plutonium are the spins alone, without the orbital moments that spin–orbit coupling brings. The real moments on plutonium, and their order, may be quite different, or they may vanish.", "The magnetic order is undecided, since the lowest states are too close to rank with confidence."]}, "run_times": {"this_property": ["r²SCAN+rVV10 single point, 10 runs (24 atoms, spin-polarised): from 28 s to 50 s (both of those: 30 k-points) on 16 vCPUs, summing to 6.8 min.", "UppASD, classical Heisenberg Monte Carlo temperature scan with the model's ground state and spin waves (1 spin and 8 couplings per cell, supercells of some thousands of spins): 14 s on 16 vCPUs (Intel Xeon).", "Together these used 1.9 vCPU-hours."]}}